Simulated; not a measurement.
{"formula": "GaAs", "space_group": "P6_3mc", "property": "large polarons", "method": {"name": "r²SCAN, by Fröhlich's model and Feynman's solution of it, from the band masses, the Born charges and the vibrations at Γ", "program": "dft", "known_error": "In our tests on six simple semiconductors and halides, the electrons' coupling lay within 20% of the value that follows from measurements in five (listed by Devreese, arXiv:cond-mat/0004497) and was half of it in CuCl (whose measured phonon we took from memory), and holes, edges of d or f bands and compounds of Pb, Bi or Po weren't tested."}, "notes": ["Spin–orbit coupling is left out. Where the edge is made of the p, d or f levels of As, it can change a mass severalfold, and the other values change with the mass.", "Masses are in electron masses, at the polar phonons' energy from each band edge, and α is the Fröhlich coupling. The model leaves out short-range forces, which can trap a carrier whatever its α."], "caution": "Some of these results are doubtful; see the notes after them.", "structure": {"cell": {"a": 3.994, "c": 6.587}, "sites": [["Ga", "2b", "1/3", "2/3", 0], ["As", "2b", "1/3", "2/3", 0.3739]], "relaxed_in": "r²SCAN", "starting_structure": "a calculated one from the Open Quantum Materials Database"}, "values": {"electron_frohlich_coupling": 0.06, "electron_polaron_binding_meV": 2.1, "electron_polaron_mass_m_e": 0.057, "hole_frohlich_coupling": 0.158, "hole_polaron_binding_meV": 5.6, "hole_polaron_mass_m_e": 0.51, "mean_longitudinal_polar_phonon_meV": 36}, "ground_state": {"method": "r²SCAN", "program": "dft", "energy_above_hull_meV_per_atom": 11, "magnetic_order": "none"}, "notes_on_the_results": {"notes": ["ε∞ is 11.07 and ε₀ is 12.9, and 1/ε∞ − 1/ε₀, as a mean over directions, is 0.0130. The longitudinal polar modes that screen most lie at about 36 meV.", "Electrons, at Γ: the conductivity mass is 0.056, and α uses ⟨√m⟩² = 0.056. Summed over the polar modes, α is 0.06, and with a mean phonon of 36 meV the length √(ħ/2mω) is 43.9 Å. The polaron is bound by 2.1 meV, and its mass is 0.057.", "Holes, at Γ: the conductivity mass is 0.49, and α uses ⟨√m⟩² = 0.39, over 2 bands. Summed over the polar modes, α is 0.16, and with a mean phonon of 36 meV the length √(ħ/2mω) is 16.7 Å. The polaron is bound by 5.6 meV, and its mass is 0.51. With the band's anisotropy, the coupling is taken to add to the polaron's mass as α = 0.20 would in a round band. By direction and band, the masses run from about 0.052 to 0.83 or more, so one mass stands for them only roughly.", "With so narrow a calculated gap, ε∞ and a light band's mass can be far off, and the polarons' values with them.", "The remaining notes are on the crystal's structure and ground state.", "The crystal lies 11 meV per atom above another structure of this formula, a measured one (COD 9008845) in space group F-43m.", "At its size, the gap in r²SCAN is typically 20 to 40% too narrow, by our tests, and can be under half the real one."]}, "run_times": {"this_property": ["r²SCAN DFPT Γ-point phonons, permittivity and Born charges with their ground state (4 atoms, 320 k-points, 3,240-point k-mesh for the field's response in a reduced basis): 5.6 min on 4 vCPUs (AMD EPYC).", "r²SCAN single point with band energies (4 atoms, 320 k-points, bands at 42 k-points): 5 s on 4 vCPUs (AMD EPYC).", "Together these used 23 vCPU-minutes."]}}